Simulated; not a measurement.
{"formula": "BaTa6O16", "space_group": "Amm2", "property": "band gap under pressure", "method": {"name": "r²SCAN, from cells of slightly less and more volume with the shape and atoms relaxed, at 0 K", "program": "dft", "known_error": "In our tests of r²SCAN on nine mostly stiff crystals without moments, the gap's dE/d ln V was on average 1.0 eV from the measured one and its dE/dP 7 meV per GPa, though a soft crystal's error per GPa can be many times that."}, "notes": ["The slopes leave out spin–orbit coupling, which can change them.", "The remaining notes are on the crystal's structure and ground state.", "The gap in r²SCAN is typically 20 to 30% too narrow, by our tests."], "caution": "Some of these results are doubtful; see the notes after them.", "values": {"gap_slope_with_pressure_meV_per_GPa": 12.4, "gap_slope_with_log_volume_eV": -2.56, "least_direct_gap_slope_with_log_volume_eV": -3.62, "hydrostatic_bulk_modulus_GPa": 206}, "structure": {"cell": {"a": 3.882, "b": 10.283, "c": 15.124}, "sites": [["Ba", "2a", 0, 0, -0.0001], ["Ta", "2b", 0.5, 0, 0.1943], ["Ta", "2b", 0.5, 0, 0.4074], ["Ta", "4e", 0.5, 0.1852, 0.5848], ["Ta", "4e", 0.5, 0.1858, 0.8334], ["O", "2a", 0, 0, 0.1856], ["O", "2a", 0, 0, 0.4032], ["O", "2b", 0.5, 0, 0.5427], ["O", "2b", 0.5, 0, 0.8777], ["O", "4d", 0, 0.1763, 0.8515], ["O", "4d", 0, 0.1908, 0.5812], ["O", "4e", 0.5, 0.1225, 0.2944], ["O", "4e", 0.5, 0.1269, 0.0951], ["O", "4e", 0.5, 0.1504, 0.7112], ["O", "4e", 0.5, 0.1983, 0.4473]], "relaxed_in": "r²SCAN", "starting_structure": "a calculated one from the Materials Project"}, "ground_state": {"method": "r²SCAN", "program": "dft", "energy_above_hull_meV_per_atom": 7, "band_gap_eV": 2.75, "band_gap_with_spin_orbit_eV": 2.73, "magnetic_order": "none"}, "notes_on_the_results": {"notes": ["With 2% less and more volume (steps of 0.02 in ln V), and the shape and atoms relaxed, the pressure changes by +4.29 and −3.94 GPa, which is a bulk modulus of 206 GPa. Each 1% of volume changes a by 0.24%, b by 0.42% and c by 0.34%.", "The r²SCAN gap changes by +51 meV when squeezed and by −52 meV when stretched, so dE/d ln V is −2.56 eV and dE/dP is 12.4 meV per GPa.", "The least direct gap changes by +72 meV when squeezed and by −72 meV when stretched, so its dE/d ln V is −3.62 eV and its dE/dP is 17.6 meV per GPa.", "Its elastic constants didn't settle whether the structure is mechanically stable, and these results are for it with its symmetry kept."]}, "run_times": {"this_property": ["r²SCAN relaxation in a fixed cell, 6 runs (23 atoms, 128 k-points): from 22 s (3 steps) to 38 s (6 steps) on 16 vCPUs (AMD EPYC), summing to 3.3 min.", "r²SCAN single point with band energies, 3 runs (23 atoms, 40 k-points, bands at 42 k-points): 13 to 15 s each on 16 vCPUs, summing to 43 s.", "Together these used 64 vCPU-minutes."]}}